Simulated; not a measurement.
{"formula": "BaMg2AuGa", "space_group": "I4mm", "property": "Bader charges", "method": {"name": "r²SCAN, with Bader's analysis of the density", "program": "our DFT code", "known_error": "In our tests on over 100 crystals, our DFT code's and VASP's mean charges of an element differed by 0.01 e in the median, and by about 0.3 e at most, in perchlorates, where our DFT code's match a calculation with all the electrons."}, "notes": ["A Bader charge is not an oxidation state: in a salt it's usually smaller, and in an alloy it also counts how the atoms share the space.", "Our own script averages the atoms' charges, and gives any maximum of the density on a bond between two like atoms of a non-metal or metalloid to those atoms.", "Electrons between the atoms, as in an electride, count as an atom's unless the density has a maximum there.", "The values leave out spin–orbit coupling."], "values": {"mean_charges_e": {"Ba": 1.22, "Mg": 1.38, "Au": -2.12, "Ga": -1.85}, "mean_basin_volumes_Å3": {"Ba": 28.5, "Mg": 8.9, "Au": 42.2, "Ga": 38.9}}, "structure": {"cell": {"a": 4.736, "c": 11.351}, "sites": [["Ba", "2a", 0, 0, 0], ["Mg", "4b", 0, 0.5, 0.2451], ["Au", "2a", 0, 0, 0.3794], ["Ga", "2a", 0, 0, 0.6107]], "relaxed_in": "r²SCAN", "starting_structure": "a calculated one from the Open Quantum Materials Database"}, "ground_state": {"method": "r²SCAN", "program": "our DFT code", "energy_above_hull_meV_per_atom": 44, "magnetic_order": "none"}, "run_times": {"this_property": ["Our DFT code, r²SCAN single point with Bader charges (5 atoms, 864 k-points): 18 s on 4 vCPUs (AMD EPYC)."]}}